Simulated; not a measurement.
{"formula": "YFe2Ni", "space_group": "R-3m", "property": "Bader charges", "method": {"name": "r²SCAN, with Bader's analysis of the density", "program": "our DFT code", "known_error": "In our tests on over 100 crystals, our DFT code's and VASP's mean charges of an element differed by 0.01 e in the median, and by about 0.3 e at most, in perchlorates, where our DFT code's match a calculation with all the electrons."}, "notes": ["Sites are numbered by element in the order of the structure's list, and are given only where an element's atoms differ by 0.05 e or more.", "A Bader charge is not an oxidation state: in a salt it's usually smaller, and in an alloy it also counts how the atoms share the space.", "Our own script averages the atoms' charges, and gives any maximum of the density on a bond between two like atoms of a non-metal or metalloid to those atoms.", "Electrons between the atoms, as in an electride, count as an atom's unless the density has a maximum there.", "The remaining notes are on the crystal's structure and ground state.", "r²SCAN puts the magnetic metals Cr, Fe and Co too low in energy beside many of their compounds, so one that has been made can seem unstable, most of all where that element is among its competing phases.", "r²SCAN can give a metal moments that are too large, or that the real one lacks, and can choose the wrong order."], "values": {"mean_charges_e": {"Y": 1.52, "Fe": -0.35, "Ni": -0.81}, "charges_of_unlike_sites_e": {"Y1": 1.68, "Y2": 1.43, "Ni1": -1.05, "Ni2": -0.69}, "mean_basin_volumes_Å3": {"Y": 14.9, "Fe": 15.4, "Ni": 15.8}}, "structure": {"cell": {"a": 5.06, "c": 24.97}, "sites": [["Y", "3a", 0, 0, 0], ["Y", "6c", 0, 0, 0.1419], ["Fe", "18h", 0.1673, 0.8327, 0.2521], ["Ni", "3b", 0, 0, 0.5], ["Ni", "6c", 0, 0, 0.3319]], "relaxed_in": "r²SCAN", "starting_structure": "a calculated one from the Open Quantum Materials Database"}, "ground_state": {"method": "r²SCAN", "program": "our DFT code", "energy_above_hull_meV_per_atom": 98, "magnetic_order": "ferromagnetic"}, "run_times": {"this_property": ["Our DFT code, r²SCAN single point with Bader charges (12 atoms, 500 k-points, spin-polarised): 45 s on 16 vCPUs (Intel Xeon)."]}}